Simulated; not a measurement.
{"formula": "In2SeS", "space_group": "P3m1", "property": "Seebeck coefficient against doping and temperature", "of": {"carriers": "holes"}, "method": {"name": "Boltzmann equation at a constant relaxation time, on r²SCAN's bands with spin–orbit coupling and without rVV10", "program": "The DFT code and BoltzTraP2 26.3.1", "known_error": "In our tests on 18 doped crystals with gaps under 1 eV in r²SCAN, it missed 76 measured coefficients by 24 μV/K in the median, and nine in ten by under 100. Our checks add no k-points between the lines that a note describes, so a value can occasionally be off by several times what they show, above all where many bands cross near an edge, as in a supercell."}, "notes": ["Each mass is that of one parabolic band with as many holes and the same conductivity or Seebeck coefficient. Those are of the holes alone, and count the undoped crystal's own among them.", "The values without an axis are for grains of all orientations side by side.", "While one sign of carrier conducts, the coefficient depends on how the relaxation time changes with energy, and not on its length. The second set of values has scattering in proportion to the density of states, which in doped crystals missed measurements by more, nearly always falling short, and sometimes had the wrong sign.", "The highest power factor is sought among the dopings of 10¹⁷ to 10²¹ per cm³ that give the coefficient the carriers' own sign, and leave the Fermi level within 0.5 eV of the gap.", "Doping only moves the Fermi level in the static crystal's bands, which is crude at 10²¹ per cm³. Phonon drag and polarons are left out, and whether the crystal can be so doped or so heated isn't calculated."], "caution": "Some of these results are doubtful; see the notes after them.", "structure": {"cell": {"a": 4.01, "c": 9.244}, "sites": [["In", "1a", 0, 0, 0], ["In", "1b", "1/3", "2/3", 0.4262], ["Se", "1a", 0, 0, 0.5609], ["S", "1b", "1/3", "2/3", 0.1664]], "relaxed_in": "r²SCAN+rVV10", "starting_structure": "a calculated one from the Alexandria database"}, "values": {"net_doping_per_cm3": [1e+18, 1e+19, 1e+20, 1e+21], "seebeck_coefficient_microvolt_per_K": {"300 K": [494, 299, 128, 34], "600 K": [590, 394, 206, 66], "900 K": [323, 444, 256, 93]}, "seebeck_coefficient_with_scattering_by_density_of_states_microvolt_per_K": {"300 K": [425, 235, 84, 1], "600 K": [518, 329, 147, 15], "900 K": [-265, 346, 191, 34]}, "seebeck_coefficient_by_axis_microvolt_per_K": {"a": {"300 K": [495, 300, 130, 40], "600 K": [595, 398, 211, 77], "900 K": [291, 452, 265, 105]}, "c": {"300 K": [492, 298, 126, 21], "600 K": [583, 386, 197, 43], "900 K": [383, 430, 239, 66]}}, "conductivity_over_relaxation_time_1e18_per_ohm_m_s": {"300 K": [0.041, 0.4, 3.9, 28], "600 K": [0.037, 0.36, 3.5, 26], "900 K": [0.047, 0.32, 3.1, 23]}, "conductivity_over_relaxation_time_by_axis_1e18_per_ohm_m_s": {"a": {"300 K": [0.037, 0.36, 3.5, 27], "600 K": [0.034, 0.33, 3.2, 26], "900 K": [0.046, 0.3, 3.0, 24]}, "c": {"300 K": [0.049, 0.49, 4.6, 28], "600 K": [0.043, 0.43, 4.1, 25], "900 K": [0.049, 0.36, 3.4, 22]}}, "undoped_seebeck_coefficient_microvolt_per_K": {"600 K": -353, "900 K": -259}, "undoped_seebeck_coefficient_with_scattering_by_density_of_states_microvolt_per_K": {"600 K": -656, "900 K": -438}, "undoped_seebeck_coefficient_by_axis_microvolt_per_K": {"a": {"600 K": -405, "900 K": -297}, "c": {"600 K": -236, "900 K": -169}}, "undoped_conductivity_over_relaxation_time_1e18_per_ohm_m_s": {"600 K": 0.0019, "900 K": 0.046}, "undoped_conductivity_over_relaxation_time_by_axis_1e18_per_ohm_m_s": {"a": {"600 K": 0.002, "900 K": 0.049}, "c": {"600 K": 0.0018, "900 K": 0.041}}, "undoped_carriers_of_each_sign_per_cm3": {"600 K": 1.3e+16, "900 K": 3.6e+17}, "fermi_level_below_the_valence_band_top_eV": {"300 K": [-0.08, -0.01, 0.07, 0.29], "600 K": [-0.22, -0.1, 0.04, 0.28], "900 K": [-0.38, -0.21, -0.02, 0.25]}, "conductivity_mass_in_electron_masses": {"300 K": [0.69, 0.7, 0.73, 1.0], "600 K": [0.77, 0.77, 0.8, 1.1], "900 K": [0.88, 0.88, 0.91, 1.2]}, "seebeck_mass_in_electron_masses": {"300 K": [1.0, 1.0, 1.1, 1.1], "600 K": [1.1, 1.1, 1.1, 1.1], "900 K": [1.1, 1.1, 1.1, 1.1]}, "highest_power_factor_over_relaxation_time_1e10_W_per_m_K2_s": {"300 K": 6.3, "600 K": 16, "900 K": 26}, "doping_at_that_power_factor_per_cm3": {"300 K": 9e+19, "600 K": 2e+20, "900 K": 4e+20}, "seebeck_coefficient_at_that_power_factor_microvolt_per_K": {"300 K": 133, "600 K": 145, "900 K": 160}, "gap_of_these_bands_eV": 0.78}, "ground_state": {"method": "r²SCAN+rVV10", "program": "dft", "energy_above_hull_meV_per_atom": 159, "magnetic_order": "none"}, "notes_on_the_results": {"notes": ["The undoped crystal's own electrons and holes change the coefficient by 10 μV/K or more up to 10¹⁸ per cm³ at 900 K, and the second set's often at heavier doping and lower temperature too. Those values hang on the gap, and on giving electrons and holes the same relaxation time. r²SCAN usually makes a gap too narrow. HSE06 gives these bands a gap of 1.04 eV.", "The bands have a gap of 0.78 eV, against a gap of 0.79 eV without spin–orbit coupling.", "Within 0.3 eV of their top, the valence bands have maxima at K (2 valleys, in one spin–orbit branch) and at K (2 valleys, in one spin–orbit branch, 0.02 eV lower). Valleys with a barrier of under 15 meV between them count as one. Where the coupling parts the spins, a valley that is named for a point may lie beside it. Where two bands cross, the interpolation can make the crossing look like a valley.", "The sums count the calculated bands' states within 1.2 eV of the band edges, with BoltzTraP2's limit on the Fermi function's argument (fd._FD_XMAX) set to 60. For the second set, our script finds the mean squared velocity at each energy in bins of 0.005 meV, on up to eight randomly shifted k-meshes.", "BoltzTraP2 interpolated the bands from 373 k-points that symmetry leaves distinct, and misses further points near the edges by about 1 meV. The crystal's lattice planes lie up to 9.2 Å apart, so each k-point near a band edge was put on a line of 16 across the zone, at right angles to those planes. As a check, the sums were repeated with lines of half as many, and with a Fourier series that is smoother from one line to the next, each time with other random shifts. That changes the given tables of Seebeck coefficients and conductivities by 1% or less, with a coefficient's size taken as at least 86 μV/K and at most 500.", "The undoped values hang on the gap, and the coefficient above all on the assumption that electrons and holes have the same relaxation time. At 600 K they hold only for a perfect crystal, since a real one's defects can outnumber so few carriers. At 300 K so few carriers cross the gap that they aren't given.", "The remaining notes are on the crystal's structure and ground state.", "At its size, the gap in r²SCAN+rVV10 is typically 20 to 40% too narrow, by our tests, and can be under half the real one."]}, "run_times": {"this_property": ["r²SCAN single point, 2 runs (4 atoms): 5 s (72 k-points) and 9 s (324 k-points) on 4 vCPUs (AMD EPYC).", "r²SCAN single point with band energies, 2 runs (4 atoms, 243 k-points): 9 s (bands at 18 k-points) and 15 s (bands at 111 k-points) on 4 vCPUs (AMD EPYC).", "r²SCAN+SOC single point with band energies, 2 runs (4 atoms, 196 k-points): 15 s (bands at 23 k-points) and 23 s (bands at 43 k-points) on 4 vCPUs (AMD EPYC).", "r²SCAN+SOC single point with band energies (4 atoms, 196 k-points, bands at 87 k-points): 12 s on 16 vCPUs (Intel Xeon).", "r²SCAN+SOC single point with band energies, 2 runs (4 atoms, 196 k-points, bands at 133 k-points): 1.8 min each on 4 vCPUs (Intel Xeon).", "BoltzTraP2, band interpolation and Boltzmann transport, 3 runs (4 atoms, 4 bands): from 7 s (245 irreducible k-points) to 8 s (373 irreducible k-points) on 4 vCPUs (AMD EPYC), summing to 23 s.", "BoltzTraP2, band interpolation and search for valleys (4 atoms, 4 bands, 113 irreducible k-points): 4 s on 4 vCPUs (AMD EPYC).", "Together these used 25 vCPU-minutes."]}}